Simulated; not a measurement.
{"formula": "Ba3CuPtO6", "space_group": "C2/c", "property": "magnetic ground state among collinear orders", "method": {"name": "r²SCAN+U (U = 3 eV on Cu)", "program": "dft", "known_error": "It can choose the wrong order, or give one to a crystal that really has none, and on three antiferromagnets of divalent Cu in our tests, r²SCAN with a U made the strongest coupling 1.3 to 1.9 times the measured one. Its competing phases and elements may have used one too. Put on one zero, their energies agreed within 0.13 meV per atom in nine of ten, but about one magnetic run in fifty ended in another state."}, "notes": ["The moments are spins alone, and a site's is that within a sphere whose radius is about 0.4 of its atom's shortest bond.", "A label such as O1 counts that element's sites, in the structure's order.", "The values with spin–orbit coupling rest on a further run, with no atom moved and the spins started along c. All the others leave it out.", "In our tests on ten oxides and oxychlorides of divalent Cu, the gap in r²SCAN with a U missed measured ones by 0.4 eV on average, and was from 1.0 too narrow to 0.4 too wide.", "Where Cu is beyond divalent, the gap and the moments can be false: r²SCAN with a U gave both to LaCuO₃, whose films are paramagnetic metals (Wang et al., arXiv:2504.07369, 2025)."], "caution": "Some of these results are doubtful; see the notes after them.", "structure": {"cell": {"a": 9.672, "b": 10.227, "c": 6.988, "beta": 93.38}, "sites": [["Ba", "4e", 0, 0.1005, 0.25], ["Ba", "8f", 0.1823, 0.4248, 0.3785], ["Cu", "4e", 0, 0.6992, 0.25], ["Pt", "4c", 0.25, 0.25, 0], ["O", "8f", 0.0588, 0.3306, 0.0261], ["O", "8f", 0.1488, 0.0796, 0.9248], ["O", "8f", 0.2047, 0.3119, 0.7249]], "relaxed_in": "r²SCAN+U (U = 3 eV on Cu)", "starting_structure": "a guess, made by putting other elements into another crystal's structure, and relaxing or resizing it with learned potentials"}, "values": {"magnetic_order": "antiferromagnetic", "kind_of_order_is_decided_in_this_method": true, "net_moment_μB_per_formula_unit": 0.0, "site_moments_μB": {"Cu": [0.65, -0.65], "O1": [0.09, -0.09], "O3": [0.09, -0.09]}, "with_spin_orbit": {"sizes_of_spin_moments_μB": {"Cu": 0.64}}, "without_it_on_the_same_k_points": {"sizes_of_spin_moments_μB": {"Cu": 0.65}}, "list_of_orders": [{"order": "spins opposed in half of the Cu–Cu pairs at 5.37 Å and all at 5.89 Å", "energy_meV_per_magnetic_atom": -3.3}, {"order": "the ground state's order (spins opposed in all of the Cu–Cu pairs at 5.37 Å and all at 5.89 Å)", "energy_meV_per_magnetic_atom": -3.3}, {"order": "spins opposed in none of the Cu–Cu pairs at 5.37 Å and all at 5.89 Å", "energy_meV_per_magnetic_atom": -3.2}, {"order": "spins opposed in all of the Cu–Cu pairs at 5.37 Å and half at 5.89 Å", "energy_meV_per_magnetic_atom": -1.8}, {"order": "parallel spins", "energy_meV_per_magnetic_atom": 0}]}, "ground_state": {"method": "r²SCAN+U", "program": "dft", "energy_above_hull_meV_per_atom": 0}, "notes_on_the_results": {"notes": ["By their coarse meshes of k-points, the list's energies can be several meV off.", "Spins are opposed in all of the Cu–Cu pairs at 5.37 Å and in all at 5.89 Å. The spins form alternating (001) layers, 3.5 Å apart.", "This is the lowest state found from 11 collinear starts. The list's distances and energies, per Cu, are from rougher runs with fewer k-points, on the structure relaxed from parallel spins. With the full k-points, and relaxed only where that promised a gain, this state lies 3.3 meV per Cu below parallel spins. Relaxing this order promised next to no gain, so its structure is the one to which the parallel start relaxed. The list leaves out further states, from −1.8 up.", "The electrons with a U may settle in several states, and this is the lowest that a search found in this cell."]}}